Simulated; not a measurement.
{"formula": "BaIn2O4", "space_group": "Pnma", "property": "electric field gradients and quadrupole couplings", "method": {"name": "r²SCAN", "program": "dft", "known_error": "In our tests on 74 crystals, 83 quadrupole couplings of various elements lay typically 10% from the measured ones, and within 25% four times in five, though small ones can be far off."}, "notes": ["The gradients are for atoms at rest. Vzz is the tensor's principal value of largest size. A coupling is the size of eQVzz/h, for the isotope's tabulated quadrupole moment Q (Stone, IAEA, INDC(NDS)-0833, 2021). A site's number counts its element's sites in the structure's order.", "Spin–orbit coupling is left out, which can move the gradients at and beside In. In our tests it moved some heavy elements' by next to nothing, and Bi's in Bi₂Se₃ by over half.", "The remaining notes are on the crystal's structure and ground state.", "The gap in r²SCAN is typically 20 to 30% too narrow, by our tests."], "caution": "Some of these results are doubtful; see the notes after them.", "values": {"sites": {"Ba": {"Vzz_1e21_V_per_m2": -12.6, "asymmetry": 0.83, "isotope": "137Ba", "quadrupole_coupling_size_MHz": 71.9, "highest_NQR_line_MHz": 39.9}, "In1": {"Vzz_1e21_V_per_m2": 4.74, "asymmetry": 0.38, "Vzz_axis": "at 78° to its shortest bond (to O)", "isotope": "115In", "quadrupole_coupling_size_MHz": 88.5, "highest_NQR_line_MHz": 14.6}, "In2": {"Vzz_1e21_V_per_m2": -4.08, "asymmetry": 0.34, "Vzz_axis": "along b", "isotope": "115In", "quadrupole_coupling_size_MHz": 76.2, "highest_NQR_line_MHz": 12.6}, "O1": {"Vzz_1e21_V_per_m2": -3.08, "asymmetry": 0.7, "isotope": "17O", "quadrupole_coupling_size_MHz": 1.9, "highest_NQR_line_MHz": 0.529}, "O2": {"Vzz_1e21_V_per_m2": -5.55, "asymmetry": 0.2, "isotope": "17O", "quadrupole_coupling_size_MHz": 3.44, "highest_NQR_line_MHz": 1.02}, "O3": {"Vzz_1e21_V_per_m2": -3.39, "asymmetry": 0.19, "isotope": "17O", "quadrupole_coupling_size_MHz": 2.1, "highest_NQR_line_MHz": 0.624}, "O4": {"Vzz_1e21_V_per_m2": -6.52, "asymmetry": 0.24, "isotope": "17O", "quadrupole_coupling_size_MHz": 4.04, "highest_NQR_line_MHz": 1.2}}}, "structure": {"cell": {"a": 10.158, "b": 3.328, "c": 11.761}, "sites": [["Ba", "4c", 0.2451, 0.25, 0.1514], ["In", "4c", 0.0701, 0.25, 0.3906], ["In", "4c", 0.0793, 0.25, 0.8937], ["O", "4c", 0.0716, 0.25, 0.5744], ["O", "4c", 0.2934, 0.25, 0.8471], ["O", "4c", 0.3857, 0.25, 0.5153], ["O", "4c", 0.4786, 0.25, 0.2825]], "relaxed_in": "r²SCAN", "starting_structure": "a calculated one from the Alexandria database"}, "ground_state": {"method": "r²SCAN", "program": "dft", "energy_above_hull_meV_per_atom": 0, "magnetic_order": "none"}, "notes_on_the_results": {"notes": ["By Löwdin's projections, In1's p orbital along the axis of Vzz holds 0.39 electrons, and the two across it 0.40 each on average; In2's p orbital along the axis of Vzz holds 0.40 electrons, and the two across it 0.40 each on average. These counts move charge from anions to cations, so they compare only between sites with like neighbours, and to about 0.03 electron. In our tests an imbalance of under 0.2 electron followed the gradient poorly.", "Where the asymmetry is near 1, Vzz's sign and axis say little."]}, "run_times": {"this_property": ["r²SCAN single point with electric field gradients (28 atoms, 108 k-points): 12 s on 16 vCPUs (AMD EPYC).", "r²SCAN single point (28 atoms, 108 k-points): 18 s on 16 vCPUs (AMD EPYC).", "Together these used 8.0 vCPU-minutes."]}}